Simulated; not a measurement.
{"formula": "Tl2SeO4", "space_group": "Pnma", "property": "the elastic constants, and the bulk, shear and Young's moduli", "method": {"name": "small strains, starting from the crystal as relaxed in PBEsol", "program": "our DFT code", "run_in": "PBEsol", "as_run": ["Our DFT code strained the relaxed crystal, in PBEsol."], "in_general": "The cell is strained slightly along each independent direction, its atoms are relaxed, and the elastic constants are read from the stresses, in the ground state's own method and magnetic order. The moduli are Hill's means for a dense polycrystal at 0 K. They say how a perfect crystal gives at first, and nothing of when it yields or breaks. Our DFT code, VASP or ABINIT gives the forces and stresses, and our own scripts fit the constants to them. Outside our DFT code they also relax the atoms, and they correct VASP's stress for its cutoff."}, "notes": ["Our DFT code strained the relaxed crystal, in PBEsol."], "structure": {"cell": {"a": 7.87, "b": 5.796, "c": 11.378}, "sites": [["Tl", "4c", 0.0395, 0.25, 0.2272], ["Tl", "4c", 0.3185, 0.25, 0.9079], ["Se", "4c", 0.2804, 0.25, 0.5716], ["O", "4c", 0.2889, 0.25, 0.425], ["O", "4c", 0.4721, 0.25, 0.6319], ["O", "8d", 0.1763, 0.0128, 0.6128]], "relaxed_in": "PBEsol", "starting_structure": "a measured one from the Crystallography Open Database"}, "values": {"bulk_modulus_in_GPa": 28, "shear_modulus_in_GPa": 8, "Young's_modulus_in_GPa": 22}, "notes_on_the_results": {"notes": ["Elastic constants in GPa (atoms relaxed under strains of about 1%, x along a and y in the plane of a and b): C₁₁ = 40.0, C₁₂ = 18.4, C₁₃ = 21.4, C₂₂ = 50.1, C₂₃ = 22.6, C₃₃ = 35.2, C₄₄ = 4.7, C₅₅ = 10.5, C₆₆ = 6.3.", "A polycrystal, by Hill's mean: bulk modulus 27.6 GPa, shear modulus 8.0 GPa, Young's modulus 21.8 GPa, Poisson's ratio 0.37."]}, "run_times": {"this_calculation": ["Our DFT code, PBEsol relaxation in a fixed cell for the elastic constants, 7 runs (28 atoms, 36 k-points): from 6 s (1 step) to 76 s (7 steps) on 16 vCPUs (AMD EPYC), summing to 3.0 min."]}}